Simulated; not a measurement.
{"material": "amorphous Al₅₇B₃₅Si₈ oxide", "nominal_atomic_percent": {"Al": 22.44, "B": 13.78, "O": 60.63, "Si": 3.15}, "how_its_cells_were_made": "The learned potential PET-MAD-S 1.6 cooled 6 melts of about 100 atoms (starting temperature 3400 to 3900 K) at 92 to 110 K/ps, with its pressure corrected to DFT's, to 45% of their starting temperature, and then to 300 K in a few ps. VASP, in r²SCAN+rVV10 without spin, then relaxed each glass's atoms and volume at 0 K. Springs kept the hot anions from pairing. So fast a quench leaves more disorder than a real glass has, and the composition may really crystallise or unmix.", "cell": "Number 5 of 6. One cell's values scatter about the glass's.", "atoms_in_the_cell": {"Al": 22, "B": 14, "O": 60, "Si": 3}, "structure": {"method": "A learned potential's quench, last relaxed in r²SCAN+rVV10 by our DFT code.", "cubic_cell_side_angstrom": 10.238, "positions_angstrom": {"Al": [[1.67, 7.93, 6.9], [5.1, 4.74, 8.01], [0.81, 3.48, 2.25], [4.59, 1.34, 0.27], [1.45, 0.82, 7.84], [3.44, 9.71, 5.38], [7.97, 7.41, 8.85], [7.25, 6.67, 1.24], [0.88, 0.05, 1.56], [4.52, 0.36, 3.09], [9.0, 7.13, 5.7], [8.17, 4.45, 3.43], [8.28, 9.67, 2.66], [0.31, 8.83, 4.37], [5.64, 8.72, 0.92], [4.6, 4.34, 0.94], [0.75, 6.14, 9.02], [10.09, 2.98, 7.3], [8.84, 10.13, 6.83], [5.98, 8.04, 4.04], [3.42, 6.52, 9.42], [6.86, 0.92, 4.62]], "B": [[0.83, 3.44, 9.47], [4.54, 7.42, 6.87], [1.76, 3.73, 5.17], [9.08, 7.01, 2.82], [6.74, 6.54, 6.08], [5.87, 0.33, 6.71], [5.83, 3.04, 3.97], [2.85, 8.32, 1.21], [6.98, 4.95, 9.86], [4.03, 3.88, 5.61], [8.55, 2.12, 2.41], [7.22, 1.05, 0.68], [2.11, 1.76, 3.42], [3.92, 0.6, 7.99]], "O": [[4.69, 6.6, 7.95], [9.24, 9.0, 5.56], [4.08, 4.87, 9.52], [3.44, 0.97, 9.18], [6.53, 4.23, 8.85], [5.24, 0.18, 7.9], [2.78, 4.54, 5.49], [4.7, 10.17, 1.41], [9.85, 7.48, 9.46], [1.04, 2.35, 8.62], [2.99, 0.61, 6.93], [8.6, 4.71, 5.09], [2.33, 7.54, 2.24], [10.11, 1.09, 6.96], [6.71, 7.85, 10.04], [6.44, 5.14, 6.39], [0.32, 4.47, 8.67], [6.8, 2.71, 5.24], [1.1, 9.32, 8.19], [7.71, 7.05, 7.1], [4.43, 3.61, 6.88], [8.64, 9.24, 8.37], [0.94, 3.42, 0.53], [6.27, 5.12, 0.82], [3.55, 8.32, 6.68], [5.5, 7.35, 5.89], [9.33, 3.24, 2.74], [3.67, 5.32, 2.0], [9.85, 7.2, 3.94], [10.09, 10.13, 0.16], [0.22, 6.95, 6.67], [7.23, 0.45, 6.46], [0.71, 3.45, 5.91], [1.81, 3.02, 3.9], [7.26, 10.02, 1.23], [1.38, 1.61, 2.26], [10.16, 9.73, 2.93], [2.97, 0.84, 3.92], [4.18, 2.7, 1.18], [4.4, 9.01, 3.95], [6.28, 1.42, 10.05], [8.2, 1.97, 1.12], [5.14, 0.39, 5.59], [8.39, 3.26, 7.25], [4.61, 3.55, 4.45], [2.28, 9.5, 0.99], [1.73, 8.99, 5.34], [8.06, 5.83, 9.84], [8.62, 7.98, 1.98], [8.3, 1.2, 3.39], [7.05, 9.47, 3.95], [8.46, 5.84, 2.44], [6.6, 3.84, 3.13], [5.68, 1.63, 3.44], [1.86, 6.08, 0.23], [1.06, 5.17, 2.61], [3.91, 7.87, 0.36], [6.03, 7.58, 2.28], [7.35, 6.9, 4.81], [2.15, 6.85, 8.23]], "Si": [[2.22, 5.95, 1.85], [7.56, 3.92, 6.08], [10.05, 9.08, 9.21]]}}, "density": {"method": "The volume that VASP's r²SCAN+rVV10 gave after the learned potential's quench.", "known_error": "It was 4% from the measured density (root mean square) in 45 oxide glasses and dense films.", "g_per_cm3": 2.77}, "thermal_conductivity": {"method": "Calculated by the harmonic theory of Allen and Feldman, in r²SCAN+rVV10 without spin, by our plane-wave PAW DFT code. That relaxed the cell's atoms again at its volume, to 0.003 eV/Å, and found its force constants by perturbation theory, at 500 eV and Γ. They were interpolated to 4×4×4 wavevectors, with the long-ranged forces of the Born charges. A mode's diffusivity sums its couplings to the others by the heat flux, and we gave that sum's delta function a Gaussian's standard deviation of 1.7 meV, which is four spacings of the lower half of the modes. The modes have Bose–Einstein statistics, and the structure is frozen at every temperature. Anharmonicity, the long free paths of sound waves, any electrons' heat and a film's interfaces are left out.", "known_error": "It usually reads low, and it failed its check on films. For about 55 bulk oxide glasses at room temperature, it gave a median 0.8 of the measured value, and 0.65 to 1.1 for eight in ten. About a quarter of those were measured as diffusivities, which we multiplied by our own heat capacities. For 19 oxide and nitride films the median was 0.8 too, but that range was 0.5 to 1.6, and it predicted the changes between one laboratory's films no better than assuming none. In–Zn and In–Ga–Zn oxides read 0.45 to 0.75, and no oxide of Hf or Zr could be checked. Other temperatures are nearly unchecked, and the cold values can be much lower still, as Si₃N₄'s was at 100 K.", "at_300_k_w_per_m_k": 1.01, "along_x_y_and_z_at_300_k_w_per_m_k": [1.08, 0.954, 1.01], "by_temperature_w_per_m_k": {"100 K": 0.438, "150 K": 0.649, "200 K": 0.808, "250 K": 0.925, "300 K": 1.01, "400 K": 1.13, "500 K": 1.2, "600 K": 1.24}}, "dielectric_response": {"method": "Perturbation theory in r²SCAN+rVV10 by our DFT code, on a shifted 2×2×2 mesh, with the ions' part from the harmonic modes at Γ. One soft mode can dominate that part in a cell.", "known_error": "These weren't themselves checked against measurements. In 356 oxide cells both constants were a median 2% above those of a method in VASP, whose static constant erred by about 25% against measured oxides. That one was 1.6 to 1.8 times too high for five of nine films with much La or Zr, and only 0.4 to 0.6 of the four highest measured constants, those of Nb₂O₅, SrTa₂O₆, LaLuO₃ and a bismuth borate.", "electronic_dielectric_constant": 2.59, "static_dielectric_constant": 7.09, "mean_born_charges_e": {"Al": 2.81, "B": 2.16, "O": -1.69, "Si": 3.04}}, "run_times": ["r²SCAN+rVV10 relaxation, perturbation theory with a field and Allen–Feldman sums in our DFT code (99 atoms): 313 s on 16 vCPUs (AMD EPYC)."]}